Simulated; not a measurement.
{"formula": "PbCd2HfO6", "space_group": "R3", "property": "Bader charges", "method": {"name": "r²SCAN, with Bader's analysis of the density", "program": "our DFT code", "known_error": "In our tests on over 100 crystals, our DFT code's and VASP's mean charges of an element differed by 0.01 e in the median, and by about 0.3 e at most, in perchlorates, where our DFT code's match a calculation with all the electrons."}, "notes": ["A Bader charge is not an oxidation state: in a salt it's usually smaller, and in an alloy it also counts how the atoms share the space.", "Our own script averages the atoms' charges, and gives any maximum of the density on a bond between two like atoms of a non-metal or metalloid to those atoms.", "The values leave out spin–orbit coupling.", "The remaining notes are on the crystal's structure and ground state.", "The gap of an oxide of Zn, Cd, In or tetravalent Sn in r²SCAN is often half the real one."], "values": {"mean_charges_e": {"Pb": 2.17, "Cd": 1.31, "Hf": 2.72, "O": -1.25}, "mean_basin_volumes_Å3": {"Pb": 13.6, "Cd": 14.8, "Hf": 10.1, "O": 13.2}}, "structure": {"cell": {"a": 5.615, "c": 14.531}, "sites": [["Pb", "3a", 0, 0, 0], ["Cd", "3a", 0, 0, 0.2247], ["Cd", "3a", 0, 0, 0.7229], ["Hf", "3a", 0, 0, 0.4998], ["O", "9b", 0.0084, 0.6211, 0.7641], ["O", "9b", 0.0262, 0.395, 0.2616]], "relaxed_in": "r²SCAN", "starting_structure": "a calculated one from the Alexandria database"}, "ground_state": {"method": "r²SCAN", "program": "our DFT code", "energy_above_hull_meV_per_atom": 39, "magnetic_order": "none"}, "run_times": {"this_property": ["Our DFT code, r²SCAN single point with Bader charges (10 atoms, 7×7×7 k-mesh): 37 s on 4 vCPUs (Intel Xeon)."]}}